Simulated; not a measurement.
{"formula": "CaNi6P4", "space_group": "P-6m2", "property": "Bader charges", "method": {"name": "r²SCAN, with Bader's analysis of the density", "program": "our DFT code", "known_error": "In our tests on over 100 crystals, our DFT code's and VASP's mean charges of an element differed by 0.01 e in the median, and by about 0.3 e at most, in perchlorates, where our DFT code's match a calculation with all the electrons."}, "notes": ["Sites are numbered by element in the order of the structure's list, and are given only where an element's atoms differ by 0.05 e or more.", "A Bader charge is not an oxidation state: in a salt it's usually smaller, and in an alloy it also counts how the atoms share the space.", "Our own script averages the atoms' charges, and gives any maximum of the density on a bond between two like atoms of a non-metal or metalloid to those atoms.", "Electrons between the atoms, as in an electride, count as an atom's unless the density has a maximum there."], "structure": {"cell": {"a": 6.582, "c": 3.562}, "sites": [["Ca", "1a", 0, 0, 0], ["Ni", "3j", 0.5375, 0.4625, 0], ["Ni", "3k", 0.2037, 0.7963, 0.5], ["P", "1c", "1/3", "2/3", 0], ["P", "3k", 0.8121, 0.1879, 0.5]], "relaxed_in": "r²SCAN", "starting_structure": "a calculated one from the Alexandria database"}, "values": {"mean_charges_e": {"Ca": 1.32, "Ni": 0.16, "P": -0.57}, "charges_of_unlike_sites_e": {"Ni1": 0.23, "Ni2": 0.08}, "mean_basin_volumes_Å3": {"Ca": 11.2, "Ni": 10.6, "P": 14.8}}, "ground_state": {"method": "r²SCAN", "program": "our DFT code", "energy_above_hull_meV_per_atom": 75, "magnetic_order": "none"}, "run_times": {"this_property": ["Our DFT code, r²SCAN single point with Bader charges (11 atoms, 896 k-points): 53 s on 4 vCPUs (AMD EPYC)."]}}